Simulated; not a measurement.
{"formula": "Cs4PbBr6", "space_group": "R-3c", "property": "effective masses", "method": {"name": "r²SCAN+rVV10 without spin–orbit coupling or phonons, as the bare bands' conductivity masses, averaged over each edge's carriers at 300 K", "program": "The DFT code and BoltzTraP2 26.3.1"}, "notes": ["A carrier's mass is the harmonic mean over directions.", "The distance to the next band is the least at one k-point, among the states within 0.1 eV of the edge.", "Spin–orbit coupling on its heavy atoms can change the masses markedly.", "Spin–orbit coupling splits a degenerate valence top, and can make the holes' density-of-states mass lighter.", "Coordinates of k are in the reciprocal axes of the conventional cell.", "The remaining notes are on the crystal's structure and ground state.", "Without spin–orbit coupling, the gap in r²SCAN+rVV10 of a halide of Tl or Pb is typically about 10% too narrow.", "With spin–orbit coupling a gap in r²SCAN+rVV10 is usually too narrow, so it needn't be nearer the real one than the gap without."], "caution": "Some of these results are doubtful; see the notes after them.", "structure": {"cell": {"a": 13.6, "c": 17.239}, "sites": [["Cs", "6a", 0, 0, 0.25], ["Cs", "18e", 0.377, 0, 0.25], ["Pb", "6b", 0, 0, 0], ["Br", "36f", 0.0297, 0.1948, 0.3979]], "relaxed_in": "r²SCAN+rVV10", "starting_structure": "a measured one from the Crystallography Open Database"}, "values": {"electron_mass_mₑ": 1.3, "electron_masses_by_direction_mₑ": {"in the ab plane": 1.3, "along c": 1.3}, "electron_density_of_states_mass_mₑ": 1.2, "effective_density_of_conduction_states_at_300_K_per_cm3": 3.2e+19, "conduction_bottom_at": "Γ", "distance_to_the_next_conduction_band_eV": 0.17, "hole_mass_mₑ": 7.2, "hole_masses_by_direction_mₑ": {"in the ab plane": 6.0, "along c": 12}, "hole_density_of_states_mass_mₑ": 9.8, "effective_density_of_valence_states_at_300_K_per_cm3": 7.7e+20, "valence_top_at": "zone-boundary point k = (0, 0, 1.5)", "distance_to_the_next_valence_band_eV": 0.0}, "ground_state": {"method": "r²SCAN+rVV10", "program": "dft", "energy_above_hull_meV_per_atom": 0, "magnetic_order": "none"}, "notes_on_the_results": {"notes": ["The valence band comes within 0.02 eV of its top at Γ too.", "Two bands meet at the valence top.", "With spin–orbit coupling the conduction bottom is at a point near k = (0.01, 0, 1.26), so the electrons' masses may differ from these."], "on_the_method": {"known_error": "We have no test on bands as narrow as its holes', whose masses depend strongly on the functional, and whose real carriers often hop as small polarons."}}, "run_times": {"this_property": ["r²SCAN+rVV10 single point with band energies, 6 runs (22 atoms, 3×3×3 k-mesh): from 13 s (bands at 5 k-points) to 2.7 min (bands at 320 k-points) on 16 vCPUs, summing to 8.7 min.", "r²SCAN+rVV10 single point with band energies (22 atoms, 3×3×3 k-mesh, bands at 1 k-point): 34 s on 4 vCPUs (Intel Xeon).", "BoltzTraP2, band interpolation and Boltzmann transport (22 atoms, 8 bands, 217 irreducible k-points): 4 s on 4 vCPUs (AMD EPYC).", "Together these used 2.4 vCPU-hours."]}}